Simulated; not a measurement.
{"formula": "YPd3Pt2", "space_group": "R-3m", "property": "plasma frequency and Fermi velocity", "method": {"name": "r²SCAN", "program": "The DFT code and BoltzTraP2 26.3.1", "known_error": "In our tests on 28 metals, its plasma frequencies missed the measured ones by 13% in the median and were mostly too high, most of all in the magnets Fe and FeSn, at 1.7 and 2.6 times the measured."}, "notes": ["BoltzTraP2 interpolated the bands from 2238 irreducible k-points. The sums over the Fermi surface are at 300 K, without spin–orbit coupling. The plasma frequency is Drude's, unscreened. All electrons are taken to have one mean free path λ, which isn't calculated. Correlations that make electrons heavier are left out."], "values": {"plasma_frequency_eV": 4.06, "rms_fermi_velocity_1e5_m_per_s": 4.14, "resistivity_times_mean_free_path_1e-16_ohm_m2": 14.3, "lowest_plasma_frequency_eV": 2.85, "highest_plasma_frequency_eV": 4.55, "resistivity_times_mean_free_path_along_best_axis_1e-16_ohm_m2": 11.7, "resistivity_times_mean_free_path_along_worst_axis_1e-16_ohm_m2": 25.9}, "structure": {"cell": {"a": 5.662, "c": 21.319}, "sites": [["Y", "6c", 0, 0, 0.2192], ["Pd", "18h", 0.1636, 0.8364, 0.5574], ["Pt", "3a", 0, 0, 0], ["Pt", "9e", 0.5, 0, 0]], "relaxed_in": "r²SCAN", "starting_structure": "a calculated one from the Alexandria database"}, "ground_state": {"method": "r²SCAN", "program": "dft", "energy_above_hull_meV_per_atom": 57, "magnetic_order": "none"}, "notes_on_the_results": {"notes": ["The plasma frequency is 4.55 eV in the ab plane and 2.85 along c, with a root mean square of 4.06. On their own k-mesh, these sums have 0.61 states per eV and atom at the Fermi level.", "The resistivity times λ is 11.7 × 10⁻¹⁶ Ω m² in the ab plane and 25.9 along c, with a harmonic mean of 14.3."]}, "run_times": {"this_property": ["r²SCAN single point with band energies (12 atoms, 245 k-points, bands at 55 k-points): 36 s on 4 vCPUs (Intel Xeon).", "r²SCAN single point with band energies, 11 runs (12 atoms, 245 k-points): from 14 s (bands at 409 k-points) to 62 s (bands at 410 k-points) on 16 vCPUs, summing to 5.9 min.", "BoltzTraP2, band interpolation and Boltzmann transport, 5 runs (12 atoms, 13 bands): from 5 s (55 irreducible k-points) to 58 s (2,238 irreducible k-points) on 4 vCPUs (AMD EPYC), summing to 95 s.", "Together these used 1.7 vCPU-hours."]}}